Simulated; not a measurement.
{"formula": "Na(H2S)(SeH)", "space_group": "C2/m", "property": "electric field gradients and quadrupole couplings", "method": {"name": "r²SCAN+rVV10", "program": "dft", "known_error": "In our tests on 74 crystals, 83 quadrupole couplings of various elements lay typically 10% from the measured ones, and within 25% four times in five, though small ones can be far off."}, "notes": ["The gradients are for atoms at rest. Vzz is the tensor's principal value of largest size. A coupling is the size of eQVzz/h, for the isotope's tabulated quadrupole moment Q (Stone, IAEA, INDC(NDS)-0833, 2021). A site's number counts its element's sites in the structure's order.", "Our tests had no ²H.", "The remaining notes are on the crystal's structure and ground state.", "The gap in r²SCAN+rVV10 is typically 20 to 30% too narrow, by our tests."], "values": {"sites": {"Na": {"Vzz_1e21_V_per_m2": -0.096, "asymmetry": 0.44, "Vzz_axis": "at 59° to its shortest bond (to S)", "isotope": "23Na", "quadrupole_coupling_size_MHz": 0.241, "highest_NQR_line_MHz": 0.124}, "H1": {"Vzz_1e21_V_per_m2": 1.81, "asymmetry": 0.01, "isotope": "2H", "quadrupole_coupling_size_MHz": 0.125, "highest_NQR_line_MHz": 0.094}, "H2": {"Vzz_1e21_V_per_m2": 1.52, "asymmetry": 0.13, "isotope": "2H", "quadrupole_coupling_size_MHz": 0.105, "highest_NQR_line_MHz": 0.082}, "Se": {"Vzz_1e21_V_per_m2": 41.3, "asymmetry": 0.08}, "S": {"Vzz_1e21_V_per_m2": -16.3, "asymmetry": 0.68, "isotope": "33S", "quadrupole_coupling_size_MHz": 27.3, "highest_NQR_line_MHz": 14.7}}}, "structure": {"cell": {"a": 10.873, "b": 11.009, "c": 4.944, "beta": 111.56}, "sites": [["Na", "4g", 0, 0.1658, 0], ["H", "4i", 0.245, 0, 0.9173], ["H", "8j", 0.1009, 0.3677, 0.5986], ["Se", "4i", 0.2209, 0, 0.1908], ["S", "4h", 0, 0.2832, 0.5]], "relaxed_in": "r²SCAN+rVV10", "starting_structure": "a calculated one, made by putting other elements into a structure from the Materials Project or the Crystallography Open Database and relaxing it with the learned potential PET-OMat"}, "ground_state": {"method": "r²SCAN+rVV10", "program": "dft", "energy_above_hull_meV_per_atom": 54, "magnetic_order": "none"}, "run_times": {"this_property": ["r²SCAN+rVV10 single point with electric field gradients (12 atoms, 144 k-points): 6 s on 16 vCPUs (Intel Xeon)."]}}